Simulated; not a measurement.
{"formula": "YH2", "space_group": "Fm-3m", "property": "relaxed structure and ground state", "method": {"name": "PBEsol", "program": "dft", "in_general": "The crystal is relaxed with density functional theory in a plane-wave PAW code, using PBEsol, a GGA functional, with spin. DFT starts from a learned potential's guess (PET-MAD or PET-OMat) where that lies near the starting structure, and from the starting structure too where the guess goes far. A few collinear magnetic orders are tried wherever a moment survives, and the relaxation keeps the starting symmetry unless such an order lowers it. All this is at 0 K, for perfectly ordered crystals, without zero-point energy, spin–orbit coupling, a Hubbard U or long-range dispersion forces."}, "values": {"volume_Å3_per_atom": 11.4, "density_g_per_cm3": 4.41, "formation_energy_eV_per_atom": -0.791, "band_gap_eV": 0.0, "magnetic_order": "none"}, "structure": {"cell": {"a": 5.153}, "sites": [["Y", "4a", 0, 0, 0], ["H", "8c", 0.25, 0.25, 0.25]], "relaxed_in": "PBEsol", "starting_structure": "a measured one from the Crystallography Open Database", "before_relaxation": {"space_group": "Fm-3m", "cell": {"a": 5.199}, "sites": [["Y", "4a", 0, 0, 0], ["H", "8c", 0.25, 0.25, 0.25]]}}, "measured": ["Measured at an unlisted temperature: a = 5.199 Å (Wyckoff, Crystal Structures, volume 1, 1963; COD 9009050). The relaxed volume is 2.6% smaller."], "notes_on_the_results": {"notes": ["Relaxed YH₂: space group Fm-3m, 3 atoms in the primitive cell, 11.40 Å³ per atom, 4.41 g/cm³", "Neighbours: Y has 8 H at 2.23 Å and 12 Y at 3.64 Å [YH₈ cube]. H has 4 Y at 2.23 Å.", "Formation energy: −0.791 eV per atom, from hcp Y (space group P6_3/mmc) and H₂ molecules.", "Magnetism: no moments. No lower state came from starting with parallel spins.", "Band gap (PBEsol): none, so it is a metal. The density of states at the Fermi level, averaged over about 0.1 eV, is 0.23 per eV per atom."]}, "run_times": {"this_calculation": ["The learned potential PET-MAD, first guess at the structure, which DFT may not use (3 atoms): 15 s on 4 vCPUs (Intel Xeon).", "PBEsol single point, 4 runs (3 atoms): from 3 s (6×6×6 k-mesh, spin-polarised) to 5 s (10×10×10 k-mesh, spin-polarised, light settings) on 4 vCPUs, summing to 15 s.", "PBEsol relaxation, 2 runs (3 atoms, 5 steps): 5 s (1,024 k-points) and 7 s (18×18×18 k-mesh) on 4 vCPUs.", "PBEsol single point with band energies (3 atoms, 11×11×11 k-mesh, bands at 199 k-points): 7 s on 4 vCPUs (AMD EPYC 7R43).", "Together these used 3.3 vCPU-minutes."]}}